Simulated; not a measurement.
{"formula": "FeCo4Al5", "space_group": "P4/mmm", "property": "magnetocrystalline anisotropy and orbital moments", "method": {"name": "r²SCAN with spin–orbit coupling, in the projected form, by second variation, summed by tetrahedra", "program": "dft", "known_error": "On 20 ferromagnetic metals in our tests, given their measured structures and orders, it had the measured easy direction for 16 and the anisotropy constant within a factor of two for 10, but another order can reverse its sign. r²SCAN has no unique form for spins that can tilt. On 60 random magnets with small cells, in the DFT code but with smearing, older PAW data and coarser k-meshes, the spin–orbit part in its multicollinear form, which we trust less, differed from the projected form's by a median of 21%, and had the other sign for 6. In the projected form, second variation came within 10% of self-consistent runs for 56 of the 58 of those that had both."}, "notes": ["The anisotropy is for 0 K, and includes the dipolar energy. We haven't tested the orbital moments against measurements.", "The remaining notes are on the crystal's structure and ground state.", "r²SCAN puts the magnetic metals Cr, Fe and Co too low in energy beside many of their compounds, so one that has been made can seem unstable, most of all where that element is among its competing phases.", "r²SCAN can give a metal moments that are too large, or that the real one lacks, and can choose the wrong order."], "values": {"anisotropy_constant_MJ_per_m3": -0.053, "anisotropy_energy_meV_per_magnetic_atom": -0.0076, "easy_plane_at_right_angles_to": "c", "direction_is_clear_of_the_k_point_error": true, "orbital_moments_μB": {"spins along c": {"Fe": 0.042, "Co1": 0.024, "Co2": 0.021}, "spins along a": {"Fe": 0.046, "Co1": 0.029, "Co2": 0.028}}}, "structure": {"cell": {"a": 2.799, "c": 14.821}, "sites": [["Fe", "1a", 0, 0, 0], ["Co", "2g", 0, 0, 0.2074], ["Co", "2g", 0, 0, 0.4026], ["Al", "1d", 0.5, 0.5, 0.5], ["Al", "2h", 0.5, 0.5, 0.1091], ["Al", "2h", 0.5, 0.5, 0.3045]], "relaxed_in": "r²SCAN", "starting_structure": "a calculated one from the Open Quantum Materials Database"}, "ground_state": {"method": "r²SCAN", "program": "dft", "energy_above_hull_meV_per_atom": 7, "magnetic_order": "antiferromagnetic"}, "notes_on_the_results": {"notes": ["In the calculated order, spins are opposed in all of the Co1–Co1 pairs at 2.80 Å and in all of the Co2–Co2 pairs at 2.80 Å. An element's sites are numbered as they come in the structure. The real crystal's pattern can be another.", "Spin–orbit coupling is added to the collinear state by second variation. In r²SCAN the spin moments within atomic spheres are Fe ±2.07, Co1 ±0.68, Co2 ±0.64 μB. The magnetic atoms are taken to be those of Fe, Co1 and Co2.", "The spins lie in the plane at right angles to c. Along c they cost 0.0076 meV per magnetic atom more, so K = −0.053 MJ/m³, to within about 0.009 from the k-points and how they are summed.", "In meV per magnetic atom, the energy along a less that along c is made of −0.0140 from spin–orbit coupling in second variation with smearing, −0.0009 from removing the smearing and +0.0073 from the dipolar fields between the atoms (without a sample's shape). Half the change in each element's spin–orbit energy is Fe −0.0279, Co +0.0159, Al −0.0018. That splits what two elements cause together equally between them, and would add up to the first part if second order were exact.", "Orbital moments are means over a site's atoms, projected on orthogonalised (Löwdin) atomic orbitals, in second variation, and positive where parallel to the atom's spin.", "The dipolar part is summed over the spin density of the run without spin–orbit coupling. It leaves out each atom's field on itself, taking an atom to be all the points that lie nearest to it. With touching spheres as the atoms, it would be +0.0062 meV per magnetic atom, in place of +0.0073.", "In its projected form, r²SCAN sees the spin density only along the direction that is being tested, so a tilt of the spins away from that direction has no exchange field.", "The finest k-mesh has 1,600 points. The directions' energies are summed on it by tetrahedra, which have no smearing but converge more slowly with the k-mesh. The density, the spin and orbital moments and the elements' shares have a Gaussian smearing of 0.1 eV. The PAW data and the cutoff, of 561 eV, are the defaults of the DFT code."]}, "run_times": {"this_property": ["r²SCAN single point (20 atoms, 200 k-points, spin-polarised): 35 s on 4 vCPUs (Intel Xeon).", "NumPy and SciPy, dipolar sum over the spin density: 12 s on 4 vCPUs (Intel Xeon).", "r²SCAN single point with force-theorem magnetic anisotropy, continued from the converged state (20 atoms, 200 k-points, 1,600-point k-mesh for the non-self-consistent bands, spin-polarised): 6.7 min on 4 vCPUs (Intel Xeon).", "Together these used 30 vCPU-minutes."]}}